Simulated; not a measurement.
{"material": "amorphous Ta₅₁Ba₂₅Si₁₇Zr₇ oxide", "nominal_atomic_percent": {"Ba": 8.32, "O": 66.72, "Si": 5.66, "Ta": 16.97, "Zr": 2.33}, "how_its_cells_were_made": "The learned potential PET-MAD-S 1.6 cooled 6 melts of about 99 atoms (starting temperature 4300 to 4500 K) at 94 to 99 K/ps, with its pressure corrected to DFT's, to 45% of their starting temperature, and then to 300 K in a few ps. VASP, in r²SCAN+rVV10 without spin, then relaxed each glass's atoms and volume at 0 K. Springs kept the hot anions from pairing. So fast a quench leaves more disorder than a real glass has, and the composition may really crystallise or unmix.", "cell": "Number 5 of 6. One cell's values scatter about the glass's.", "atoms_in_the_cell": {"Ba": 8, "O": 64, "Si": 5, "Ta": 16, "Zr": 3}, "structure": {"method": "A learned potential's quench, last relaxed in r²SCAN+rVV10 by our DFT code.", "cubic_cell_side_angstrom": 11.259, "positions_angstrom": {"Ba": [[4.79, 4.62, 1.64], [2.76, 11.12, 10.92], [7.74, 10.89, 1.12], [0.07, 9.21, 2.09], [7.07, 8.31, 4.96], [8.56, 3.6, 0.62], [7.43, 5.68, 8.36], [1.46, 2.18, 7.27]], "O": [[0.31, 8.99, 7.26], [1.18, 2.02, 3.52], [10.22, 6.62, 8.44], [3.67, 2.38, 3.03], [0.9, 10.96, 8.97], [6.52, 5.97, 5.83], [2.63, 3.98, 9.05], [9.59, 5.9, 2.07], [4.67, 8.86, 0.55], [5.77, 2.78, 8.13], [3.25, 10.59, 2.05], [10.94, 9.16, 4.59], [5.26, 9.5, 3.42], [4.73, 3.91, 5.49], [2.41, 4.56, 3.87], [5.27, 4.38, 10.08], [7.15, 8.34, 8.57], [7.26, 2.5, 5.93], [7.81, 0.74, 7.87], [6.95, 5.86, 1.65], [2.88, 11.06, 4.67], [3.02, 9.78, 6.98], [9.76, 10.19, 9.11], [3.67, 6.88, 2.51], [6.05, 10.23, 7.12], [10.7, 3.79, 2.82], [5.19, 6.93, 9.78], [4.34, 9.53, 9.28], [4.42, 0.8, 9.25], [8.85, 9.75, 6.57], [10.34, 1.72, 8.27], [0.73, 2.32, 10.38], [3.03, 5.44, 11.09], [9.21, 1.25, 11.0], [8.21, 3.28, 9.13], [6.34, 2.06, 0.04], [4.63, 5.42, 7.54], [2.33, 8.6, 3.56], [5.6, 0.92, 5.08], [4.0, 6.4, 5.11], [8.35, 8.37, 2.67], [7.2, 8.34, 0.18], [8.09, 10.76, 4.27], [6.87, 10.43, 9.9], [0.36, 0.0, 5.95], [11.13, 3.15, 5.41], [2.47, 6.76, 8.6], [9.23, 4.17, 6.83], [0.42, 8.3, 9.68], [1.63, 7.4, 5.63], [8.76, 5.97, 10.68], [6.3, 1.0, 2.78], [1.88, 3.63, 1.51], [0.19, 11.03, 0.26], [8.63, 2.25, 3.12], [3.9, 1.23, 6.88], [9.38, 1.36, 5.41], [0.69, 6.34, 3.06], [10.48, 0.25, 3.4], [10.12, 5.52, 4.72], [0.51, 5.13, 6.83], [3.5, 2.58, 11.08], [9.98, 7.95, 0.39], [0.34, 5.18, 10.71]], "Si": [[5.01, 5.49, 5.97], [0.05, 9.6, 8.75], [2.22, 3.16, 3.04], [10.62, 5.39, 3.16], [10.53, 4.56, 5.97]], "Ta": [[8.72, 2.42, 7.65], [7.88, 10.15, 8.26], [5.13, 2.47, 10.04], [8.25, 7.14, 1.31], [3.82, 5.62, 9.29], [10.51, 2.12, 3.86], [2.4, 6.57, 4.01], [9.99, 10.63, 5.23], [5.87, 8.66, 10.13], [3.99, 8.83, 2.31], [7.46, 1.24, 4.3], [10.77, 0.83, 10.18], [1.87, 3.87, 10.87], [4.4, 10.72, 7.78], [5.35, 2.39, 6.38], [10.47, 6.66, 10.31]], "Zr": [[1.67, 9.66, 5.45], [4.26, 0.49, 3.48], [0.86, 6.99, 7.53]]}}, "density": {"method": "The volume that VASP's r²SCAN+rVV10 gave after the learned potential's quench.", "known_error": "It was 4% from the measured density (root mean square) in 45 oxide glasses and dense films.", "g_per_cm3": 6.32}, "thermal_conductivity": {"method": "Calculated by the harmonic theory of Allen and Feldman, in r²SCAN+rVV10 without spin, by our plane-wave PAW DFT code. That relaxed the cell's atoms again at its volume, to 0.003 eV/Å, and found its force constants by perturbation theory, at 500 eV and Γ. They were interpolated to 4×4×4 wavevectors, with the long-ranged forces of the Born charges. A mode's diffusivity sums its couplings to the others by the heat flux, and we gave that sum's delta function a Gaussian's standard deviation of 1.1 meV, which is four spacings of the lower half of the modes. The modes have Bose–Einstein statistics, and the structure is frozen at every temperature. Anharmonicity, the long free paths of sound waves, any electrons' heat and a film's interfaces are left out.", "known_error": "It usually reads low, and it failed its check on films. For about 55 bulk oxide glasses at room temperature, it gave a median 0.8 of the measured value, and 0.65 to 1.1 for eight in ten. About a quarter of those were measured as diffusivities, which we multiplied by our own heat capacities. For 19 oxide and nitride films the median was 0.8 too, but that range was 0.5 to 1.6, and it predicted the changes between one laboratory's films no better than assuming none. In–Zn and In–Ga–Zn oxides read 0.45 to 0.75, and no oxide of Hf or Zr could be checked. Other temperatures are nearly unchecked, and the cold values can be much lower still, as Si₃N₄'s was at 100 K.", "at_300_k_w_per_m_k": 0.601, "along_x_y_and_z_at_300_k_w_per_m_k": [0.609, 0.631, 0.561], "by_temperature_w_per_m_k": {"100 K": 0.339, "150 K": 0.44, "200 K": 0.511, "250 K": 0.562, "300 K": 0.601, "400 K": 0.651, "500 K": 0.68, "600 K": 0.699}}, "dielectric_response": {"method": "Perturbation theory in r²SCAN+rVV10 by our DFT code, on a shifted 2×2×2 mesh, with the ions' part from the harmonic modes at Γ. One soft mode can dominate that part in a cell.", "known_error": "These weren't themselves checked against measurements. In 356 oxide cells both constants were a median 2% above those of a method in VASP, whose static constant erred by about 25% against measured oxides. That one was 1.6 to 1.8 times too high for five of nine films with much La or Zr, and only 0.4 to 0.6 of the four highest measured constants, those of Nb₂O₅, SrTa₂O₆, LaLuO₃ and a bismuth borate.", "electronic_dielectric_constant": 3.7, "static_dielectric_constant": 15.1, "mean_born_charges_e": {"Ba": 2.87, "O": -2.28, "Si": 3.72, "Ta": 5.56, "Zr": 5.16}}, "run_times": ["r²SCAN+rVV10 relaxation, perturbation theory with a field and Allen–Feldman sums in our DFT code (96 atoms): 511 s on 16 vCPUs (AMD EPYC)."]}